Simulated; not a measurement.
{"formula": "CaYNiS3", "space_group": "Cmcm", "property": "band gap", "method": {"name": "HSE06, without phonons or spin–orbit coupling", "program": "dft", "known_error": "In our tests on 44 magnetic insulators of 3d metals, HSE06 missed the measured gap, mostly an edge of absorption, by 0.7 eV on average, and was usually too wide."}, "notes": ["The least direct gap is taken within one spin.", "HSE06's band edges were sought on its k-mesh, at points where the ground state's bands lie at or near their edges, and where its own levels pointed to a narrower gap. So a place that symmetry doesn't fix is usually taken from those bands, and is only rough.", "HSE06 can open a false gap in a magnetic chalcogenide, pnictide or intermetallic compound of V, Cr, Fe, Co or Ni that is really a metal, or make a real gap far too wide: in one of our tests three times the measured one.", "Coordinates of k are in the reciprocal axes of the conventional cell.", "The remaining notes are on the crystal's structure and ground state.", "Without a U, r²SCAN can turn an insulating sulfide or selenide with moments into a metal, as r²SCAN did GaV₄S₈ in our tests, though most such metals had no gap in HSE06 either.", "r²SCAN can give a metal moments that are too large, or that the real one lacks, and can choose the wrong order."], "caution": "Some of these results are doubtful; see the notes after them.", "structure": {"cell": {"a": 3.819, "b": 12.56, "c": 10.201}, "sites": [["Ca", "4c", 0, 0.2456, 0.25], ["Y", "4a", 0, 0, 0], ["Ni", "4c", 0, 0.5157, 0.25], ["S", "4c", 0, 0.9144, 0.25], ["S", "8f", 0, 0.3616, 0.5824]], "relaxed_in": "r²SCAN", "starting_structure": "a calculated one from the Alexandria database"}, "values": {"band_gap_eV": 1.36, "gap_type": "indirect", "valence_top_at": "zone-boundary point k = (0, 0, 0.5)", "conduction_bottom_at": "zone-boundary point k = (0.5, 0.5, 0)", "least_direct_gap_eV": 1.93, "least_direct_gap_at": "near k = (0, 0.79, 0)", "sizes_of_the_largest_moments_within_atomic_spheres_μB": {"Ni": 0.91}}, "ground_state": {"method": "r²SCAN", "program": "dft", "energy_above_hull_meV_per_atom": 83, "band_gap_eV": 0.0, "magnetic_order": "ferromagnetic", "kind_of_order_is_decided_in_this_method": false}, "notes_on_the_results": {"notes": ["Both edges belong to the minority spin.", "HSE06's state is the lower of two that were found with the d or f orbitals filled differently, by 2 meV per atom.", "The structure was relaxed as a metal's, since r²SCAN leaves it no gap.", "The remaining notes are on the crystal's structure and ground state.", "The magnetic order is undecided, since the lowest states are too close to rank with confidence."]}, "run_times": {"this_property": ["HSE06 single point with band energies (12 atoms, 96 k-points, bands at 8 k-points, spin-polarised): 60 s on 16 vCPUs (AMD EPYC).", "HSE06 single point with band energies, 3 runs (12 atoms, 96 k-points, spin-polarised): from 67 s (bands at 8 k-points) to 86 s (bands at 15 k-points) on 32 vCPUs (AMD EPYC), summing to 3.9 min.", "PBEsol+U single point, 2 runs (12 atoms, 12 k-points, spin-polarised): 10 to 13 s each on 4 vCPUs (Intel Xeon).", "PBEsol+U search for the lowest filling of the orbitals (12 atoms, 12 k-points, spin-polarised, light settings): 2.2 min on 4 vCPUs (AMD EPYC).", "Together these used 2.5 vCPU-hours."]}}